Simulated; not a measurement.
{"formula": "BaIrOsO6", "space_group": "Imma", "property": "band gap", "method": {"name": "HSE06, without phonons or spin–orbit coupling", "program": "dft", "known_error": "In our one test on a magnet of a 4d or 5d metal HSE06's gap was about 2 eV wider than the measured one, and in 44 magnetic insulators of 3d metals it missed by 0.7 eV on average."}, "notes": ["Whether the gap is direct is judged in the zone of the magnetic cell, which is twice as large as the crystal's primitive cell and folds its bands.", "HSE06 with spin–orbit coupling isn't set up here for magnets.", "Spin–orbit coupling, which is left out, may change this gap.", "An atomic sphere holds only a third to three quarters of a 4d or 5d ion's spin.", "The remaining notes are on the crystal's structure and ground state.", "Without a U, r²SCAN can turn an insulating oxide or halide with moments into a metal.", "The magnetic orders were compared without spin–orbit coupling, which is strong on Ir and Os, and can change which is lowest.", "r²SCAN can give a metal moments that are too large, or that the real one lacks, and can choose the wrong order."], "caution": "Some of these results are doubtful; see the notes after them.", "structure": {"cell": {"a": 6.941, "b": 7.201, "c": 9.983}, "sites": [["Ba", "4e", 0, 0.25, 0.6284], ["Ir", "4c", 0.25, 0.25, 0.25], ["Os", "4a", 0, 0, 0], ["O", "4e", 0, 0.25, 0.3373], ["O", "4e", 0, 0.25, 0.9522], ["O", "16j", 0.1966, 0.0341, 0.1311]], "relaxed_in": "r²SCAN", "starting_structure": "a calculated one from the Alexandria database"}, "values": {"band_gap_eV": 0.28, "gap_type": "direct", "least_direct_gap_eV": 0.28, "band_gap_with_spin_orbit_eV": null, "sizes_of_the_largest_moments_within_atomic_spheres_μB": {"Os": 0.8, "Ir": 0.46}}, "ground_state": {"method": "r²SCAN", "program": "dft", "energy_above_hull_meV_per_atom": 69, "band_gap_eV": 0.0, "band_gap_with_spin_orbit_eV": 0.0, "magnetic_order": "antiferromagnetic"}, "notes_on_the_results": {"notes": ["HSE06 can hold up moments and open a false gap in a compound of a 4d or 5d metal that is really a metal, as many ruthenates and molybdates are.", "The remaining notes are on the crystal's structure and ground state.", "Spin–orbit coupling takes the ground state's density of states at the Fermi level from 0.29 to 0.40 per eV per atom."]}, "run_times": {"this_property": ["HSE06 single point with band energies, 3 runs (36 atoms, 32 k-points, bands at 4 k-points, spin-polarised): 2.8 to 3.6 min each on 32 vCPUs (Intel Xeon), summing to 10 min.", "PBEsol+U single point, 7 runs (36 atoms, 8 k-points, spin-polarised): 20 to 37 s each on 4 vCPUs (Intel Xeon), summing to 3.5 min.", "PBEsol+U search for the lowest filling of the orbitals (36 atoms, 8 k-points, spin-polarised, light settings): 11 min on 4 vCPUs (Intel Xeon).", "Together these used 6.3 vCPU-hours."]}}